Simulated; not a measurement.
{"formula": "Rb2Pd(NO2)2Cl2", "space_group": "Cmce", "property": "large polarons", "method": {"name": "r²SCAN, by Fröhlich's model and Feynman's solution of it, from the band masses, the Born charges and the vibrations at Γ", "program": "dft", "known_error": "In our tests on six simple semiconductors and halides, the electrons' coupling lay within 20% of the value that follows from measurements in five (listed by Devreese, arXiv:cond-mat/0004497) and was half of it in CuCl (whose measured phonon we took from memory), and holes, edges of d or f bands and compounds of Pb, Bi or Po weren't tested."}, "notes": ["Masses are in electron masses, at the polar phonons' energy from each band edge, and α is the Fröhlich coupling. The model leaves out short-range forces, which can trap a carrier whatever its α.", "Here k is in the reciprocal vectors of the cell that is given.", "The remaining notes are on the crystal's structure and ground state.", "In our tests on compounds of Rh, Ir, Pd, Pt or Au with oxygen or a halogen, the gap in r²SCAN was typically 30 to 50% narrower than HSE06's, which may itself be too wide."], "caution": "Some of these results are doubtful; see the notes after them.", "structure": {"cell": {"a": 15.186, "b": 7.646, "c": 7.745}, "sites": [["Rb", "8d", 0.3632, 0, 0], ["Pd", "4a", 0, 0, 0], ["N", "8d", 0.1332, 0, 0], ["Cl", "8f", 0, 0.2146, 0.2151], ["O", "16g", 0.1741, 0.104, 0.9075]], "relaxed_in": "r²SCAN", "starting_structure": "a measured one from the Crystallography Open Database"}, "values": {"electron_frohlich_coupling": null, "electron_polaron_binding_meV": null, "electron_polaron_mass_m_e": null, "hole_frohlich_coupling": null, "hole_polaron_binding_meV": null, "hole_polaron_mass_m_e": null, "mean_longitudinal_polar_phonon_meV": null}, "ground_state": {"method": "r²SCAN", "program": "dft", "energy_above_hull_meV_per_atom": 48, "magnetic_order": "none"}, "notes_on_the_results": {"notes": ["A vibration at Γ is imaginary, at 46i cm⁻¹, so the crystal would distort. That vibration's kinetic energy is 100% O.", "ε∞ is 3.25. What follows is for the undistorted crystal, and leaves out any vibration that stays imaginary with the long wave's own field. By the others, 1/ε∞ − 1/ε₀, as a mean over directions, is 0.146. The longitudinal polar modes that screen most lie between 8 and 42 meV. One mean stands for them only roughly. Of all this, only ε∞ counts as a value.", "Electrons, at a point near k = (0, 0.33, 0): the conductivity mass is 1.8, and α uses ⟨√m⟩² = 1.9. Summed over the polar modes, α is 6.21, and with a mean phonon of 18 meV the length √(ħ/2mω) is 10.6 Å. The polaron is bound by 123 meV, and its mass is 19. The polaron's binding and mass are unsure, since so strongly coupled a carrier may well trap itself and hop, which a large polaron's model doesn't describe. None of these numbers for the electrons counts as a value, since the crystal would distort, and since in r²SCAN another valley at a point near k = (0, 0, 0.35), or a flat stretch of the band, lies within 0.05 eV of their edge, and the model leaves that out.", "Holes, at the zone-boundary point k = (1, 0, 0): the conductivity mass is 7.0, and α uses ⟨√m⟩² = 7.2. Summed over the polar modes, α is 11.94, and with a mean phonon of 18 meV the length √(ħ/2mω) is 5.5 Å. The polaron is bound by 318 meV, and its mass is 2000. The polaron's binding and mass are unsure, since so strongly coupled a carrier may well trap itself and hop, which a large polaron's model doesn't describe. None of these numbers for the holes counts as a value, since the crystal would distort."]}, "run_times": {"this_property": ["r²SCAN DFPT Γ-point phonons, permittivity and Born charges with their ground state (22 atoms, 36 k-points, further k-points of its own for the field's response): 79 s on 16 vCPUs (AMD EPYC).", "r²SCAN single point with band energies, 4 runs (22 atoms, 3×3×3 k-mesh): from 9 s (bands at 26 k-points) to 33 s (bands at 99 k-points) on 16 vCPUs (AMD EPYC), summing to 64 s.", "r²SCAN single point with band energies, 2 runs (22 atoms, 3×3×3 k-mesh): 17 s (bands at 1 k-point) and 18 s (bands at 10 k-points) on 4 vCPUs (AMD EPYC).", "Together these used 40 vCPU-minutes."]}}